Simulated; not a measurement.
{"formula": "CsRbBi2O4", "space_group": "C2", "property": "effective masses", "method": {"name": "r²SCAN without spin–orbit coupling or phonons, as the bare bands' conductivity masses, averaged over each edge's carriers at 300 K", "program": "The DFT code and BoltzTraP2 26.3.1", "known_error": "In our tests against HSE06 with spin–orbit coupling, r²SCAN's mean masses were 8% off for the electrons of 12 semiconductors and 13% off for the holes of nine, which were mostly too light."}, "notes": ["A carrier's mass is the harmonic mean over directions.", "The distance to the next band is the least at one k-point, among the states within 0.1 eV of the edge.", "Spin–orbit coupling on its heavy atoms can change the masses markedly.", "Coordinates of k are in the reciprocal axes of the conventional cell."], "structure": {"cell": {"a": 8.221, "b": 8.997, "c": 5.979, "beta": 123.27}, "sites": [["Cs", "2a", 0, 0, 0], ["Rb", "2b", 0, 0.2758, 0.5], ["Bi", "2a", 0, 0.5484, 0], ["Bi", "2b", 0, 0.731, 0.5], ["O", "4c", 0.1772, 0.5845, 0.4588], ["O", "4c", 0.1791, 0.6956, 0.9634]], "relaxed_in": "r²SCAN", "starting_structure": "a calculated one from the Open Quantum Materials Database"}, "values": {"electron_mass_mₑ": 0.96, "electron_masses_by_direction_mₑ": {"along b": 0.69, "along [10−1]": 0.83, "at 22° from the normal to the ab plane": 2.1}, "electron_density_of_states_mass_mₑ": 1.5, "effective_density_of_conduction_states_at_300_K_per_cm3": 4.4e+19, "conduction_bottom_at": "near k = (0.05, 1, 0.05)", "distance_to_the_next_conduction_band_eV": 0.93, "hole_mass_mₑ": 2.4, "hole_masses_by_direction_mₑ": {"at 18° from c": 1.1, "along b": 4.3, "at 18° from the normal to the bc plane": 9.4}, "hole_density_of_states_mass_mₑ": 3.3, "effective_density_of_valence_states_at_300_K_per_cm3": 1.5e+20, "valence_top_at": "near k = (0.05, 1, 0.05)", "distance_to_the_next_valence_band_eV": 0.59}, "ground_state": {"method": "r²SCAN", "program": "dft", "energy_above_hull_meV_per_atom": 8, "magnetic_order": "none"}, "notes_on_the_results": {"notes": ["The remaining notes are on the crystal's structure and ground state.", "Without spin–orbit coupling, a wide gap in r²SCAN of an oxide of Bi is typically within about 10% of the measured edge of absorption."]}, "run_times": {"this_property": ["r²SCAN single point with band energies, 2 runs (8 atoms, 60 k-points): 12 s (bands at 1 k-point) and 39 s (bands at 88 k-points) on 4 vCPUs (Intel Xeon).", "r²SCAN single point with band energies, 4 runs (8 atoms, 60 k-points): from 8 s (bands at 275 k-points) to 22 s (bands at 320 k-points) on 16 vCPUs, summing to 68 s.", "BoltzTraP2, band interpolation and Boltzmann transport (8 atoms, 2 bands, 581 irreducible k-points): 6 s on 4 vCPUs (AMD EPYC).", "Together these used 22 vCPU-minutes."]}}